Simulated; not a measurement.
{"formula": "GeS", "space_group": "P2_12_12_1", "property": "elastic stiffness", "method": {"name": "r²SCAN, from the stresses under strains of about 1% with the atoms relaxed, at 0 K", "program": "dft", "known_error": "In our tests of r²SCAN on semiconductors and insulators without moments, the bulk modulus was typically 6% from the measured one (167 crystals), and the shear modulus 4%, mostly too high (57)."}, "notes": ["The constants are the independent ones, in Voigt's notation, with x along a and y in the plane of a and b.", "The remaining notes are on the crystal's structure and ground state.", "The gap in r²SCAN is typically 20 to 30% too narrow, by our tests."], "values": {"bulk_modulus_GPa": null, "shear_modulus_GPa": null, "young_modulus_GPa": null, "poisson_ratio": null, "elastically_stable": false, "elastic_constants_GPa": {"C11": 66.1, "C12": 4.3, "C13": 0.9, "C22": 52.1, "C23": 9.6, "C33": 47.4, "C44": 12.5, "C55": 9.8, "C66": -4.7}, "density_g_per_cm3": 3.75}, "measured": ["Measured on GeS (amorphous): density 3.31 g/cm³ (red-brown form, specific gravity).", "Measured on GeS (amorphous): density 3.31 g/cm³."], "structure": {"cell": {"a": 5.689, "b": 5.739, "c": 11.359}, "sites": [["Ge", "4a", 0.2309, 0.1453, 0.2509], ["Ge", "4a", 0.2343, 0.4844, 0.971], ["S", "4a", 0.1846, 0.5803, 0.2615], ["S", "4a", 0.1886, 0.8989, 0.544]], "relaxed_in": "r²SCAN", "starting_structure": "a calculated one from the Alexandria database"}, "ground_state": {"method": "r²SCAN", "program": "dft", "energy_above_hull_meV_per_atom": 95, "magnetic_order": "none"}, "notes_on_the_results": {"notes": ["The crystal is mechanically unstable, and has no moduli: the strain ε₆ lowers its energy.", "The remaining notes are on the crystal's structure and ground state.", "Another structure of this formula, a measured one (COD 2107064) in space group Pnma, whose strongest bonds, judged by their lengths, form layers, lies 51 meV per atom below the crystal."]}, "run_times": {"this_property": ["r²SCAN relaxation in a fixed cell for the elastic constants, 7 runs (16 atoms, 48 k-points): from 17 s (6 steps) to 23 s (5 steps) on 16 vCPUs (AMD EPYC), summing to 2.4 min."]}}